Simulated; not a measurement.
{"formula": "La2Zn3GaGe4", "space_group": "P-4m2", "property": "plasma frequency and Fermi velocity", "method": {"name": "r²SCAN", "program": "Our DFT code and BoltzTraP2 26.3.1", "known_error": "In our tests on 28 metals, its plasma frequencies missed the measured ones by 13% in the median and were mostly too high, most of all in the magnets Fe and FeSn, at 1.7 and 2.6 times the measured."}, "notes": ["BoltzTraP2 interpolated the bands from 1617 irreducible k-points. The sums over the Fermi surface are at 300 K, without spin–orbit coupling. The plasma frequency is Drude's, unscreened. All electrons are taken to have one mean free path λ, which isn't calculated. Correlations that make electrons heavier are left out."], "structure": {"cell": {"a": 4.58, "c": 9.668}, "sites": [["La", "2g", 0, 0.5, 0.2567], ["Zn", "1a", 0, 0, 0], ["Zn", "2g", 0, 0.5, 0.6208], ["Ga", "1b", 0.5, 0.5, 0], ["Ge", "1c", 0.5, 0.5, 0.5], ["Ge", "1d", 0, 0, 0.5], ["Ge", "2g", 0, 0.5, 0.8738]], "relaxed_in": "r²SCAN", "starting_structure": "a calculated one from the Alexandria database"}, "values": {"plasma_frequency_eV": 5.01, "rms_fermi_velocity_1e5_m_per_s": 7.74, "resistivity_times_mean_free_path_1e-16_ohm_m2": 17.6, "lowest_plasma_frequency_eV": 1.87, "highest_plasma_frequency_eV": 6.0, "resistivity_times_mean_free_path_along_best_axis_1e-16_ohm_m2": 12.8, "resistivity_times_mean_free_path_along_worst_axis_1e-16_ohm_m2": 72.4}, "ground_state": {"method": "r²SCAN", "program": "our DFT code", "energy_above_hull_meV_per_atom": 74, "magnetic_order": "none"}, "repeats": [{"of": "a sum over the Fermi surface", "report": ["Fermi surface at 300 K, on the structure that our DFT code relaxed, by BoltzTraP2 on VASP's bands in r²SCAN without spin–orbit coupling.", "The plasma frequency is 5.89 eV in the ab plane and 1.72 along c, with a root mean square of 4.91. The root-mean-square velocity is 7.63 × 10⁵ m/s. On its own k-mesh and at 300 K, this sum has 0.32 states per eV and atom at the Fermi level.", "With one mean free path for all electrons, the resistivity times that path is 13.5 × 10⁻¹⁶ Ω m² in the ab plane and 79.8 along c, with a harmonic mean of 18.7.", "Each run chooses its own uniform k-mesh, which here has 2,744 points, so part of any difference from another run may be the mesh's."], "run_times": {"this_calculation": ["BoltzTraP2, band interpolation and Boltzmann transport, 3 runs (10 atoms, 5 bands): from 6 s (256 irreducible k-points) to 9 s (108 irreducible k-points) on 4 vCPUs, summing to 24 s."]}}], "notes_on_the_results": {"notes": ["The plasma frequency is 6.00 eV in the ab plane and 1.87 along c, with a root mean square of 5.01. On their own k-mesh, these sums have 0.33 states per eV and atom at the Fermi level.", "The resistivity times λ is 12.8 × 10⁻¹⁶ Ω m² in the ab plane and 72.4 along c, with a harmonic mean of 17.6."]}, "run_times": {"this_property": ["Our DFT code, r²SCAN single point with band energies (10 atoms, 216 k-points, bands at 50 k-points): 20 s on 4 vCPUs (AMD EPYC).", "Our DFT code, r²SCAN single point with band energies, 8 runs (10 atoms, 216 k-points): from 11 s (bands at 108 k-points) to 79 s (bands at 1,617 k-points) on 16 vCPUs (AMD EPYC), summing to 4.0 min.", "BoltzTraP2, band interpolation and Boltzmann transport, 5 runs (10 atoms, 5 bands): from 6 s (108 irreducible k-points) to 22 s (1,617 irreducible k-points) on 4 vCPUs (AMD EPYC), summing to 50 s.", "Together these used 69 vCPU-minutes."]}}